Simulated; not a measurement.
{"formula": "CrAsSe", "space_group": "P2_13", "property": "band gap", "method": {"name": "HSE06, without phonons or spin–orbit coupling", "program": "dft", "known_error": "In our tests on 44 magnetic insulators of 3d metals, HSE06 missed the measured gap, mostly an edge of absorption, by 0.7 eV on average, and was usually too wide."}, "notes": ["The least direct gap is taken within one spin.", "HSE06's band edges were sought on its k-mesh, at points where the ground state's bands lie at or near their edges, and where its own levels pointed to a narrower gap. So a place that symmetry doesn't fix is usually taken from those bands, and is only rough.", "HSE06 can open a false gap in a magnetic chalcogenide, pnictide or intermetallic compound of V, Cr, Fe, Co or Ni that is really a metal, or make a real gap far too wide: in one of our tests three times the measured one.", "Coordinates of k are in the reciprocal axes of the conventional cell.", "The remaining notes are on the crystal's structure and ground state.", "r²SCAN can choose the wrong magnetic order, or give one to a crystal that really has none."], "structure": {"cell": {"a": 6.126}, "sites": [["Cr", "4a", 0.0024, 0.0024, 0.0024], ["As", "4a", 0.6161, 0.6161, 0.6161], ["Se", "4a", 0.3875, 0.3875, 0.3875]], "relaxed_in": "r²SCAN", "starting_structure": "a calculated one from the Alexandria database"}, "values": {"band_gap_eV": 1.5, "gap_type": "indirect", "valence_top_at": "near k = (0.39, 0, 0.37)", "conduction_bottom_at": "near k = (0.47, 0.47, 0.47)", "least_direct_gap_eV": 1.88, "least_direct_gap_at": "near k = (0.39, 0.01, 0.32)"}, "ground_state": {"method": "r²SCAN", "program": "dft", "energy_above_hull_meV_per_atom": 39, "band_gap_eV": 1.12, "magnetic_order": "ferromagnetic"}, "notes_on_the_results": {"notes": ["Both edges belong to the majority spin."]}, "run_times": {"this_property": ["HSE06 single point with band energies, 2 runs (12 atoms, 32 k-points, bands at 4 k-points, spin-polarised): 60 to 65 s each on 16 vCPUs (AMD EPYC).", "PBEsol+U single point, 6 runs (12 atoms, 3×3×3 k-mesh, spin-polarised): 8 to 19 s each on 4 vCPUs, summing to 84 s.", "PBEsol+U search for the lowest filling of the orbitals (12 atoms, 3×3×3 k-mesh, spin-polarised, light settings): 2.2 min on 4 vCPUs (Intel Xeon).", "Together these used 48 vCPU-minutes."]}}